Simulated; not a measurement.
{"formula": "Ca3Al2Ge4", "space_group": "C2/m", "property": "band gap", "method": {"name": "HSE06, without phonons or spin–orbit coupling", "program": "dft", "known_error": "In our tests HSE06 closed several narrow gaps, of up to 0.3 eV, and an optical one of 0.75 eV. A zero can also be false where the real crystal has a lower symmetry."}, "caution": "The crystal's structure or ground state is in some doubt; see the notes after the results.", "values": {"band_gap_eV": 0.0}, "structure": {"cell": {"a": 12.285, "b": 4.049, "c": 8.621, "beta": 111.49}, "sites": [["Ca", "2a", 0, 0, 0], ["Ca", "4i", 0.3935, 0, 0.3101], ["Al", "4i", 0.295, 0, 0.6461], ["Ge", "4i", 0.0968, 0, 0.3882], ["Ge", "4i", 0.2913, 0, 0.9451]], "relaxed_in": "r²SCAN", "starting_structure": "a calculated one from the Alexandria database"}, "ground_state": {"method": "r²SCAN", "program": "dft", "energy_above_hull_meV_per_atom": 28, "band_gap_eV": 0.0, "magnetic_order": "none"}, "notes_on_the_results": {"notes": ["The valence and conduction bands overlap, by at least 0.03 eV.", "The remaining notes are on the crystal's structure and ground state.", "The ground state's bands, in r²SCAN, touch or overlap only slightly, and that functional can close a real gap."]}, "run_times": {"this_property": ["HSE06 single point with band energies (9 atoms, 100 k-points, bands at 7 k-points): 23 s on 16 vCPUs (AMD EPYC)."]}}